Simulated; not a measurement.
{"series": "XPS lines: the dangling bond left at site 116 in a stack of HfO₂/SiO₂ on Si(001), and in stacks of the same bonding, by the channel's share of Ge", "what_changes": "the channel's share of Ge. The atom with the hole differs too, as each member says", "about": "These values are gathered from the members' own records, and the series may have further members that aren't given here. A pair of members is compared in the methods that have both. The methods disagree on it if two put it in opposite orders, each by more than any stated margin, and it's otherwise too close to tell if one is within that margin. Signs are counted likewise. A percentage is null where the mean size is within the margin. Agreement between methods doesn't show that they're right.", "quantities": [{"quantity": "the change that the defect makes in an atom's O 1s binding energy, in eV, with the defect in charge −1", "methods_and_checks": [{"for": ["0%: a dangling bond on Si, backed by three Si (built at H116), 0.4 Å into the Si from interface 4: O115, 3.5 Å from the defect's centre, with bonds to two Si"], "about": "XPS binding energies by ΔSCF in VASP 6.6.1, with plane waves to 420 eV and PAW potentials, in the screened hybrid HSE06, the meta-GGA r²SCAN and the GGA PBEsol, each self-consistent. A binding energy is the total energy with one core electron taken from one atom, less the ground state's, with the atoms held. The valence electrons relax about the hole. The hole is spherical and has no spin, and the other core electrons are frozen, so there are no multiplets, spin–orbit splittings, satellites or widths. The structures were relaxed beforehand in our DFT code's HSE06. The runs have the one k-point (¼, ¼, ¼). The electron leaves the cell, and the hole's periodic images are removed by this study's own solution of Komsa and Pasquarello's model, with the layers' calculated optical permittivities. That leaves a lone hole at its nearest interface, with the thick layer on each side going on for ever, and with any layer of under 8.5 Å between them as it is. No layer has free carriers. The defect has the lowest form that a search found near its site, from starts that were built by rule or proposed by learned potentials. It's named as it was built, and its bonds show what it became. Only a few of the added and near atoms have a hole. Most near ones were picked for a bond to an added atom or for the largest change of their potential in our DFT code, so they aren't typical. Each charge has the spin that a search for lower electronic states found in our DFT code, and keeps it with the hole. Of the charges that stayed at the defect, those given are up to three that HSE06 has lowest as the Fermi level crosses the gap of Si, with the one at its top, and the neutral one of a bare O vacancy. None under −4 was tried, and those over +4 only for some impurities and added protons. The defect's own images are removed by that model too, with static permittivities, and its cell is lined up with the clean stack at the far atoms. Each binding energy is calculated as a difference from the same line in a gas, and put on an absolute scale by the measured O 1s at 539.9 eV in H₂O (as given in Huang, J. Chem. Theory Comput., 20, 7990, 2024). A shift uses no measured value. The valence edge of Si is its bulk's, at the layer's middle in the clean stack, in each functional's own bands, and a crystal's includes spin–orbit coupling. Its distance from this cell's last filled level is our DFT code's, with r²SCAN's for PBEsol. A measurement from the Fermi level is higher by that level's height over the edge. Against measurements, this study's HSE06 values (r²SCAN's at metals) were off on average by 0.32 eV (28.4%) in 55 shifts of atoms at interfaces or defects (with the right sign in 50 of the 51 of 0.3 eV or more), 0.33 eV (12.1%) in 16 shifts between layers (with the right sign in 16 of the 16 of 0.3 eV or more) and 0.42 eV (42% of a typical shift of 1 eV) in 38 lines counted from another element's or from a metal's Fermi level. Our marks are 25% with nine right signs in ten for each of the first two groups, and 0.5 eV for the third. By those, the first misses. Without GeO₂'s values, whose miss led us to change Ge's PAW file, the first group was 0.29 eV (26.6%) off, and the first misses. 49 more measured values have no calculated one. A measured peak's assignment to a bonding is itself often inferred, and some were measured on another shell, as Ga's and Ge's 3d. Of the shifts in the first two groups, O's 12 were 0.50 eV (32.1%) off. As a test of the frozen core, HSE06's shifts between gas molecules were set against all-electron ΔSCF in PySCF: O 1s was, on average over 15 shifts, 0.02 eV (1%) off. Each value is one atom's, in one small model, and atoms of one bonding differ by a few tenths of an eV in a glass. The core is frozen but for the hole."}, {"for": ["25%: a dangling bond on Si, backed by two Ge and one Si (built at H116), 0.3 Å into the Si₀.₇₅Ge₀.₂₅ from interface 4: O115, 3.4 Å from the defect's centre, with bonds to two Si"], "about": "XPS binding energies by ΔSCF in VASP 6.6.1, with plane waves to 420 eV and PAW potentials, in the screened hybrid HSE06, the meta-GGA r²SCAN and the GGA PBEsol, each self-consistent. A binding energy is the total energy with one core electron taken from one atom, less the ground state's, with the atoms held. The valence electrons relax about the hole. The hole is spherical and has no spin, and the other core electrons are frozen, so there are no multiplets, spin–orbit splittings, satellites or widths. The structures were relaxed beforehand in our DFT code's HSE06. The runs have the one k-point (¼, ¼, ¼). The electron leaves the cell, and the hole's periodic images are removed by this study's own solution of Komsa and Pasquarello's model, with the layers' calculated optical permittivities. That leaves a lone hole at its nearest interface, with the thick layer on each side going on for ever, and with any layer of under 8.5 Å between them as it is. No layer has free carriers. The defect has the lowest form that a search found near its site, from starts that were built by rule or proposed by learned potentials. It's named as it was built, and its bonds show what it became. Only a few of the added and near atoms have a hole. Most near ones were picked for a bond to an added atom or for the largest change of their potential in our DFT code, so they aren't typical. Each charge has the spin that a search for lower electronic states found in our DFT code, and keeps it with the hole. Of the charges that stayed at the defect, those given are up to three that HSE06 has lowest as the Fermi level crosses the gap of Si₀.₇₅Ge₀.₂₅, with the one at its top, and the neutral one of a bare O vacancy. None under −4 was tried, and those over +4 only for some impurities and added protons. The defect's own images are removed by that model too, with static permittivities, and its cell is lined up with the clean stack at the far atoms. Each binding energy is calculated as a difference from the same line in a gas, and put on an absolute scale by the measured O 1s at 539.9 eV in H₂O (as given in Huang, J. Chem. Theory Comput., 20, 7990, 2024). A shift uses no measured value. The valence edge of Si₀.₇₅Ge₀.₂₅ is its bulk's, at the layer's middle in the clean stack, in each functional's own bands, and a crystal's includes spin–orbit coupling. Its distance from this cell's last filled level is our DFT code's, with r²SCAN's for PBEsol. A measurement from the Fermi level is higher by that level's height over the edge. Against measurements, this study's HSE06 values (r²SCAN's at metals) were off on average by 0.32 eV (28.4%) in 55 shifts of atoms at interfaces or defects (with the right sign in 50 of the 51 of 0.3 eV or more), 0.33 eV (12.1%) in 16 shifts between layers (with the right sign in 16 of the 16 of 0.3 eV or more) and 0.42 eV (42% of a typical shift of 1 eV) in 38 lines counted from another element's or from a metal's Fermi level. Our marks are 25% with nine right signs in ten for each of the first two groups, and 0.5 eV for the third. By those, the first misses. Without GeO₂'s values, whose miss led us to change Ge's PAW file, the first group was 0.29 eV (26.6%) off, and the first misses. 49 more measured values have no calculated one. A measured peak's assignment to a bonding is itself often inferred, and some were measured on another shell, as Ga's and Ge's 3d. Of the shifts in the first two groups, O's 12 were 0.50 eV (32.1%) off. As a test of the frozen core, HSE06's shifts between gas molecules were set against all-electron ΔSCF in PySCF: O 1s was, on average over 15 shifts, 0.02 eV (1%) off. Each value is one atom's, in one small model, and atoms of one bonding differ by a few tenths of an eV in a glass. The core is frozen but for the hole."}], "members": [{"member": "0%: a dangling bond on Si, backed by three Si (built at H116), 0.4 Å into the Si from interface 4: O115, 3.5 Å from the defect's centre, with bonds to two Si", "HSE06": -0.5, "r²SCAN": -0.47, "PBEsol": -0.4}, {"member": "25%: a dangling bond on Si, backed by two Ge and one Si (built at H116), 0.3 Å into the Si₀.₇₅Ge₀.₂₅ from interface 4: O115, 3.4 Å from the defect's centre, with bonds to two Si", "HSE06": -0.51, "r²SCAN": -0.48, "PBEsol": -0.41}], "agreement": {"margin": 0.1, "all methods": {"on_each_member's_sign": {"agree": 2, "disagree": 0}, "on_each_pair's_order": {"agree": 0, "disagree": 0, "too_close_to_tell": 1}}, "r²SCAN against HSE06": {"on_each_member's_sign": {"agree": 2, "disagree": 0}, "on_each_pair's_order": {"agree": 0, "disagree": 0, "too_close_to_tell": 1}, "mean_difference": 0.03, "mean_absolute_difference_as_percent_of_the_mean_size": 5.9, "mean_absolute_difference_in_changes_between_members_as_percent_of_their_mean_size": null}, "PBEsol against HSE06": {"on_each_member's_sign": {"agree": 2, "disagree": 0}, "on_each_pair's_order": {"agree": 0, "disagree": 0, "too_close_to_tell": 1}, "mean_difference": 0.1, "mean_absolute_difference_as_percent_of_the_mean_size": 19.8, "mean_absolute_difference_in_changes_between_members_as_percent_of_their_mean_size": null}}}, {"quantity": "the change that the defect makes in an atom's Si 2p binding energy, in eV, with the defect in charge −1", "methods_and_checks": [{"for": ["0%: a dangling bond on Si, backed by three Si (built at H116), 0.4 Å into the Si from interface 4: Si6, 0.0 Å from the defect's centre, with bonds to three Si"], "about": "XPS binding energies by ΔSCF in VASP 6.6.1, with plane waves to 420 eV and PAW potentials, in the screened hybrid HSE06, the meta-GGA r²SCAN and the GGA PBEsol, each self-consistent. A binding energy is the total energy with one core electron taken from one atom, less the ground state's, with the atoms held. The valence electrons relax about the hole. The hole is spherical and has no spin, and the other core electrons are frozen, so there are no multiplets, spin–orbit splittings, satellites or widths. The structures were relaxed beforehand in our DFT code's HSE06. The runs have the one k-point (¼, ¼, ¼). The electron leaves the cell, and the hole's periodic images are removed by this study's own solution of Komsa and Pasquarello's model, with the layers' calculated optical permittivities. That leaves a lone hole at its nearest interface, with the thick layer on each side going on for ever, and with any layer of under 8.5 Å between them as it is. No layer has free carriers. The defect has the lowest form that a search found near its site, from starts that were built by rule or proposed by learned potentials. It's named as it was built, and its bonds show what it became. Only a few of the added and near atoms have a hole. Most near ones were picked for a bond to an added atom or for the largest change of their potential in our DFT code, so they aren't typical. Each charge has the spin that a search for lower electronic states found in our DFT code, and keeps it with the hole. Of the charges that stayed at the defect, those given are up to three that HSE06 has lowest as the Fermi level crosses the gap of Si, with the one at its top, and the neutral one of a bare O vacancy. None under −4 was tried, and those over +4 only for some impurities and added protons. The defect's own images are removed by that model too, with static permittivities, and its cell is lined up with the clean stack at the far atoms. Each binding energy is calculated as a difference from the same line in a gas, and put on an absolute scale by the measured Si 2p at 107.3 eV in SiH₄ (as given in Ozaki, arXiv:1607.05544, 2016). A shift uses no measured value. The valence edge of Si is its bulk's, at the layer's middle in the clean stack, in each functional's own bands, and a crystal's includes spin–orbit coupling. Its distance from this cell's last filled level is our DFT code's, with r²SCAN's for PBEsol. A measurement from the Fermi level is higher by that level's height over the edge. Against measurements, this study's HSE06 values (r²SCAN's at metals) were off on average by 0.32 eV (28.4%) in 55 shifts of atoms at interfaces or defects (with the right sign in 50 of the 51 of 0.3 eV or more), 0.33 eV (12.1%) in 16 shifts between layers (with the right sign in 16 of the 16 of 0.3 eV or more) and 0.42 eV (42% of a typical shift of 1 eV) in 38 lines counted from another element's or from a metal's Fermi level. Our marks are 25% with nine right signs in ten for each of the first two groups, and 0.5 eV for the third. By those, the first misses. Without GeO₂'s values, whose miss led us to change Ge's PAW file, the first group was 0.29 eV (26.6%) off, and the first misses. 49 more measured values have no calculated one. A measured peak's assignment to a bonding is itself often inferred, and some were measured on another shell, as Ga's and Ge's 3d. Of the shifts in the first two groups, Si's 36 were 0.20 eV (10.8%) off. As a test of the frozen core, HSE06's shifts between gas molecules were set against all-electron ΔSCF in PySCF: Si 2p was, on average over 5 shifts, 0.26 eV (12%) too large. Each value is one atom's, in one small model, and atoms of one bonding differ by a few tenths of an eV in a glass. The core is frozen but for the hole."}, {"for": ["25%: a dangling bond on Si, backed by two Ge and one Si (built at H116), 0.3 Å into the Si₀.₇₅Ge₀.₂₅ from interface 4: Si6, 0.0 Å from the defect's centre, with bonds to two Ge and one Si"], "about": "XPS binding energies by ΔSCF in VASP 6.6.1, with plane waves to 420 eV and PAW potentials, in the screened hybrid HSE06, the meta-GGA r²SCAN and the GGA PBEsol, each self-consistent. A binding energy is the total energy with one core electron taken from one atom, less the ground state's, with the atoms held. The valence electrons relax about the hole. The hole is spherical and has no spin, and the other core electrons are frozen, so there are no multiplets, spin–orbit splittings, satellites or widths. The structures were relaxed beforehand in our DFT code's HSE06. The runs have the one k-point (¼, ¼, ¼). The electron leaves the cell, and the hole's periodic images are removed by this study's own solution of Komsa and Pasquarello's model, with the layers' calculated optical permittivities. That leaves a lone hole at its nearest interface, with the thick layer on each side going on for ever, and with any layer of under 8.5 Å between them as it is. No layer has free carriers. The defect has the lowest form that a search found near its site, from starts that were built by rule or proposed by learned potentials. It's named as it was built, and its bonds show what it became. Only a few of the added and near atoms have a hole. Most near ones were picked for a bond to an added atom or for the largest change of their potential in our DFT code, so they aren't typical. Each charge has the spin that a search for lower electronic states found in our DFT code, and keeps it with the hole. Of the charges that stayed at the defect, those given are up to three that HSE06 has lowest as the Fermi level crosses the gap of Si₀.₇₅Ge₀.₂₅, with the one at its top, and the neutral one of a bare O vacancy. None under −4 was tried, and those over +4 only for some impurities and added protons. The defect's own images are removed by that model too, with static permittivities, and its cell is lined up with the clean stack at the far atoms. Each binding energy is calculated as a difference from the same line in a gas, and put on an absolute scale by the measured Si 2p at 107.3 eV in SiH₄ (as given in Ozaki, arXiv:1607.05544, 2016). A shift uses no measured value. The valence edge of Si₀.₇₅Ge₀.₂₅ is its bulk's, at the layer's middle in the clean stack, in each functional's own bands, and a crystal's includes spin–orbit coupling. Its distance from this cell's last filled level is our DFT code's, with r²SCAN's for PBEsol. A measurement from the Fermi level is higher by that level's height over the edge. Against measurements, this study's HSE06 values (r²SCAN's at metals) were off on average by 0.32 eV (28.4%) in 55 shifts of atoms at interfaces or defects (with the right sign in 50 of the 51 of 0.3 eV or more), 0.33 eV (12.1%) in 16 shifts between layers (with the right sign in 16 of the 16 of 0.3 eV or more) and 0.42 eV (42% of a typical shift of 1 eV) in 38 lines counted from another element's or from a metal's Fermi level. Our marks are 25% with nine right signs in ten for each of the first two groups, and 0.5 eV for the third. By those, the first misses. Without GeO₂'s values, whose miss led us to change Ge's PAW file, the first group was 0.29 eV (26.6%) off, and the first misses. 49 more measured values have no calculated one. A measured peak's assignment to a bonding is itself often inferred, and some were measured on another shell, as Ga's and Ge's 3d. Of the shifts in the first two groups, Si's 36 were 0.20 eV (10.8%) off. As a test of the frozen core, HSE06's shifts between gas molecules were set against all-electron ΔSCF in PySCF: Si 2p was, on average over 5 shifts, 0.26 eV (12%) too large. Each value is one atom's, in one small model, and atoms of one bonding differ by a few tenths of an eV in a glass. The core is frozen but for the hole."}], "members": [{"member": "0%: a dangling bond on Si, backed by three Si (built at H116), 0.4 Å into the Si from interface 4: Si6, 0.0 Å from the defect's centre, with bonds to three Si", "HSE06": -1.45, "r²SCAN": -1.43, "PBEsol": -1.18}, {"member": "25%: a dangling bond on Si, backed by two Ge and one Si (built at H116), 0.3 Å into the Si₀.₇₅Ge₀.₂₅ from interface 4: Si6, 0.0 Å from the defect's centre, with bonds to two Ge and one Si", "HSE06": -1.36, "r²SCAN": -1.35, "PBEsol": -1.11}], "agreement": {"margin": 0.1, "all methods": {"on_each_member's_sign": {"agree": 2, "disagree": 0}, "on_each_pair's_order": {"agree": 0, "disagree": 0, "too_close_to_tell": 1}}, "r²SCAN against HSE06": {"on_each_member's_sign": {"agree": 2, "disagree": 0}, "on_each_pair's_order": {"agree": 0, "disagree": 0, "too_close_to_tell": 1}, "mean_difference": 0.015, "mean_absolute_difference_as_percent_of_the_mean_size": 1.1, "mean_absolute_difference_in_changes_between_members_as_percent_of_their_mean_size": null}, "PBEsol against HSE06": {"on_each_member's_sign": {"agree": 2, "disagree": 0}, "on_each_pair's_order": {"agree": 0, "disagree": 0, "too_close_to_tell": 1}, "mean_difference": 0.26, "mean_absolute_difference_as_percent_of_the_mean_size": 18.5, "mean_absolute_difference_in_changes_between_members_as_percent_of_their_mean_size": null}}}, {"quantity": "the change that the defect makes in an atom's O 1s binding energy, in eV, with the defect in charge 0", "methods_and_checks": [{"for": ["0%: a dangling bond on Si, backed by three Si (built at H116), 0.7 Å into the Si from interface 4: O115, 3.5 Å from the defect's centre, with bonds to two Si"], "about": "XPS binding energies by ΔSCF in VASP 6.6.1, with plane waves to 420 eV and PAW potentials, in the screened hybrid HSE06, the meta-GGA r²SCAN and the GGA PBEsol, each self-consistent. A binding energy is the total energy with one core electron taken from one atom, less the ground state's, with the atoms held. The valence electrons relax about the hole. The hole is spherical and has no spin, and the other core electrons are frozen, so there are no multiplets, spin–orbit splittings, satellites or widths. The structures were relaxed beforehand in our DFT code's HSE06. The runs have the one k-point (¼, ¼, ¼). The electron leaves the cell, and the hole's periodic images are removed by this study's own solution of Komsa and Pasquarello's model, with the layers' calculated optical permittivities. That leaves a lone hole at its nearest interface, with the thick layer on each side going on for ever, and with any layer of under 8.5 Å between them as it is. No layer has free carriers. The defect has the lowest form that a search found near its site, from starts that were built by rule or proposed by learned potentials. It's named as it was built, and its bonds show what it became. Only a few of the added and near atoms have a hole. Most near ones were picked for a bond to an added atom or for the largest change of their potential in our DFT code, so they aren't typical. Each charge has the spin that a search for lower electronic states found in our DFT code, and keeps it with the hole. Of the charges that stayed at the defect, those given are up to three that HSE06 has lowest as the Fermi level crosses the gap of Si, with the one at its top, and the neutral one of a bare O vacancy. None under −4 was tried, and those over +4 only for some impurities and added protons. The defect's own images are removed by that model too, with static permittivities, and its cell is lined up with the clean stack at the far atoms. Each binding energy is calculated as a difference from the same line in a gas, and put on an absolute scale by the measured O 1s at 539.9 eV in H₂O (as given in Huang, J. Chem. Theory Comput., 20, 7990, 2024). A shift uses no measured value. The valence edge of Si is its bulk's, at the layer's middle in the clean stack, in each functional's own bands, and a crystal's includes spin–orbit coupling. Its distance from this cell's last filled level is our DFT code's, with r²SCAN's for PBEsol. A measurement from the Fermi level is higher by that level's height over the edge. Against measurements, this study's HSE06 values (r²SCAN's at metals) were off on average by 0.32 eV (28.4%) in 55 shifts of atoms at interfaces or defects (with the right sign in 50 of the 51 of 0.3 eV or more), 0.33 eV (12.1%) in 16 shifts between layers (with the right sign in 16 of the 16 of 0.3 eV or more) and 0.42 eV (42% of a typical shift of 1 eV) in 38 lines counted from another element's or from a metal's Fermi level. Our marks are 25% with nine right signs in ten for each of the first two groups, and 0.5 eV for the third. By those, the first misses. Without GeO₂'s values, whose miss led us to change Ge's PAW file, the first group was 0.29 eV (26.6%) off, and the first misses. 49 more measured values have no calculated one. A measured peak's assignment to a bonding is itself often inferred, and some were measured on another shell, as Ga's and Ge's 3d. Of the shifts in the first two groups, O's 12 were 0.50 eV (32.1%) off. As a test of the frozen core, HSE06's shifts between gas molecules were set against all-electron ΔSCF in PySCF: O 1s was, on average over 15 shifts, 0.02 eV (1%) off. Each value is one atom's, in one small model, and atoms of one bonding differ by a few tenths of an eV in a glass. The core is frozen but for the hole."}, {"for": ["25%: a dangling bond on Si, backed by two Ge and one Si (built at H116), 0.6 Å into the Si₀.₇₅Ge₀.₂₅ from interface 4: O115, 3.5 Å from the defect's centre, with bonds to two Si"], "about": "XPS binding energies by ΔSCF in VASP 6.6.1, with plane waves to 420 eV and PAW potentials, in the screened hybrid HSE06, the meta-GGA r²SCAN and the GGA PBEsol, each self-consistent. A binding energy is the total energy with one core electron taken from one atom, less the ground state's, with the atoms held. The valence electrons relax about the hole. The hole is spherical and has no spin, and the other core electrons are frozen, so there are no multiplets, spin–orbit splittings, satellites or widths. The structures were relaxed beforehand in our DFT code's HSE06. The runs have the one k-point (¼, ¼, ¼). The electron leaves the cell, and the hole's periodic images are removed by this study's own solution of Komsa and Pasquarello's model, with the layers' calculated optical permittivities. That leaves a lone hole at its nearest interface, with the thick layer on each side going on for ever, and with any layer of under 8.5 Å between them as it is. No layer has free carriers. The defect has the lowest form that a search found near its site, from starts that were built by rule or proposed by learned potentials. It's named as it was built, and its bonds show what it became. Only a few of the added and near atoms have a hole. Most near ones were picked for a bond to an added atom or for the largest change of their potential in our DFT code, so they aren't typical. Each charge has the spin that a search for lower electronic states found in our DFT code, and keeps it with the hole. Of the charges that stayed at the defect, those given are up to three that HSE06 has lowest as the Fermi level crosses the gap of Si₀.₇₅Ge₀.₂₅, with the one at its top, and the neutral one of a bare O vacancy. None under −4 was tried, and those over +4 only for some impurities and added protons. The defect's own images are removed by that model too, with static permittivities, and its cell is lined up with the clean stack at the far atoms. Each binding energy is calculated as a difference from the same line in a gas, and put on an absolute scale by the measured O 1s at 539.9 eV in H₂O (as given in Huang, J. Chem. Theory Comput., 20, 7990, 2024). A shift uses no measured value. The valence edge of Si₀.₇₅Ge₀.₂₅ is its bulk's, at the layer's middle in the clean stack, in each functional's own bands, and a crystal's includes spin–orbit coupling. Its distance from this cell's last filled level is our DFT code's, with r²SCAN's for PBEsol. A measurement from the Fermi level is higher by that level's height over the edge. Against measurements, this study's HSE06 values (r²SCAN's at metals) were off on average by 0.32 eV (28.4%) in 55 shifts of atoms at interfaces or defects (with the right sign in 50 of the 51 of 0.3 eV or more), 0.33 eV (12.1%) in 16 shifts between layers (with the right sign in 16 of the 16 of 0.3 eV or more) and 0.42 eV (42% of a typical shift of 1 eV) in 38 lines counted from another element's or from a metal's Fermi level. Our marks are 25% with nine right signs in ten for each of the first two groups, and 0.5 eV for the third. By those, the first misses. Without GeO₂'s values, whose miss led us to change Ge's PAW file, the first group was 0.29 eV (26.6%) off, and the first misses. 49 more measured values have no calculated one. A measured peak's assignment to a bonding is itself often inferred, and some were measured on another shell, as Ga's and Ge's 3d. Of the shifts in the first two groups, O's 12 were 0.50 eV (32.1%) off. As a test of the frozen core, HSE06's shifts between gas molecules were set against all-electron ΔSCF in PySCF: O 1s was, on average over 15 shifts, 0.02 eV (1%) off. Each value is one atom's, in one small model, and atoms of one bonding differ by a few tenths of an eV in a glass. The core is frozen but for the hole."}], "members": [{"member": "0%: a dangling bond on Si, backed by three Si (built at H116), 0.7 Å into the Si from interface 4: O115, 3.5 Å from the defect's centre, with bonds to two Si", "HSE06": -0.04, "r²SCAN": -0.05}, {"member": "25%: a dangling bond on Si, backed by two Ge and one Si (built at H116), 0.6 Å into the Si₀.₇₅Ge₀.₂₅ from interface 4: O115, 3.5 Å from the defect's centre, with bonds to two Si", "HSE06": -0.06, "r²SCAN": -0.06}], "agreement": {"margin": 0.1, "r²SCAN against HSE06": {"on_each_member's_sign": {"agree": 0, "disagree": 0, "too_close_to_tell": 2}, "on_each_pair's_order": {"agree": 0, "disagree": 0, "too_close_to_tell": 1}, "mean_difference": -0.005, "mean_absolute_difference_as_percent_of_the_mean_size": null, "mean_absolute_difference_in_changes_between_members_as_percent_of_their_mean_size": null}}}]}